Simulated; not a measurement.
{"formula": "Ba2NF", "space_group": "R-3m", "property": "lattice thermal conductivity", "of": {"temperature_K": 600}, "method": {"name": "the phonons' Boltzmann equation with three-phonon, four-phonon and isotope scattering, and wave-like tunnelling between branches, on forces from r²SCAN", "program": "The DFT code, phono3py 4.13 and FourPhonon 1.3, with our own scripts for the force constants", "known_error": "In our tests near 300 K, some in PBEsol, crystals that were too anharmonic for this method or had imaginary modes came out at 0.3 to 4 times the measured value."}, "notes": ["The crystal is taken as perfectly ordered, and any mixing of its elements on one kind of site, as in a solid solution, would usually lower the conductivity, and greatly if their masses differ widely.", "Wavevectors q are in the reciprocal axes of the conventional cell.", "The remaining notes are on the crystal's structure and ground state.", "The gap in r²SCAN is typically 20 to 30% too narrow, by our tests."], "caution": "Some of these results are doubtful; see the notes after them.", "values": {"conductivity_W_per_m_K": null}, "structure": {"cell": {"a": 3.995, "c": 19.917}, "sites": [["Ba", "6c", 0, 0, 0.2578], ["N", "3a", 0, 0, 0], ["F", "3b", 0, 0, 0.5]], "relaxed_in": "r²SCAN", "starting_structure": "a calculated one from the Materials Project"}, "ground_state": {"method": "r²SCAN", "program": "dft", "energy_above_hull_meV_per_atom": 0, "magnetic_order": "none"}, "notes_on_the_results": {"notes": ["The conductivity isn't settled, since at 600 K the calculated widths of its phonons are on average 48.5% of their frequencies, counting none as over 100%, and we trust this perturbation theory only up to 8%. Without four-phonon scattering, whose calculated rates are unsure once they are so high, the mean width would be 23.9%. The fitted force constants give no imaginary phonon.", "The solution itself came to 0.79 W/(m K), as a mean over directions. That and the figures below may be far off, and count as no values. In our tests, crystals that were too anharmonic mostly came out at 0.4 to 0.9 times their measured conductivities, but CuI at 4 times. The force constants were fitted to the forces in 108 randomly displaced supercells, with Born charges found by perturbation theory with r²SCAN.", "By direction, the solution came to 0.96 W/(m K) in the plane of a and b, and 0.46 along c.", "The heat capacity is 1.78 MJ/(m³ K). In displacements as large as classical thermal motion's, the cubic forces are 30% of the harmonic ones. The strongest bonds set that figure, which says little of a loosely held atom. Over all the modes, most of which carry little heat, the phonons' widths are on average 48.5% of their frequencies, and would be 23.9% without four-phonon scattering. Four-phonon collisions make 35% of the scattering of those that carry the heat.", "Half of the heat is carried by phonons below 81 cm⁻¹, and nine tenths below 340, in a spectrum that reaches 435. Half is carried by free paths of over 0.57 nm, in modes that hold 10% of the heat capacity. Half is carried by phonons that are faster than 2.1 km/s, and half by those that live longer than 0.35 ps. These medians follow whichever modes still carry the heat, so more scattering can raise them. Those figures are of the mean over directions. In the worst one, half of the heat is carried by modes that hold 1.2% of the heat capacity, and the carriers' velocities have a median component that way of 1.4 km/s, and their lifetimes a median of 0.45 ps. In the best, those are 5.2%, 1.7 km/s and 0.34 ps.", "By frequency, in steps of 50 cm⁻¹ from zero, the shares of the heat are 29, 32, 8, 2, 5, 8, 9 and 7%, with 1% above 400. By branch, counted from the lowest at each wavevector, the first 6 carry 11, 19, 17, 12, 5 and 2%, and the other 6 together 35%.", "These are the 8 modes with the largest shares of the heat on this mesh of 3,249 wavevectors, each with its number of equivalent wavevectors, its frequency, speed and lifetime, and their joint share: branch 3 at q = (1/19, 0, 0), ×6, 21 cm⁻¹, 4.0 km/s, 5.4 ps, 3.5%; branch 3 at q = (0, 0, 1/3), ×2, 20 cm⁻¹, 3.5 km/s, 7.8 ps, 1.6%; branch 2 at q = (1/19, 0, 0), ×6, 11 cm⁻¹, 2.1 km/s, 8.3 ps, 1.5%; branch 2 at q = (1/19, 0, 1/3), ×6, 14 cm⁻¹, 1.9 km/s, 8.1 ps, 1.1%; branch 3 at q = (1/19, 1/19, 0), ×6, 35 cm⁻¹, 3.9 km/s, 1.9 ps, 0.9%; branch 1 at q = (0, 1/19, 1/3), ×6, 15 cm⁻¹, 2.0 km/s, 6.0 ps, 0.9%; branch 3 at q = (0, 1/19, 1/3), ×6, 28 cm⁻¹, 3.4 km/s, 1.9 ps, 0.8%; branch 3 at q = (2/19, 0, 0), ×6, 41 cm⁻¹, 3.8 km/s, 1.5 ps, 0.6%. The modes nearest Γ also stand for the longer waves that the mesh misses, so their shares, and those of the lowest frequencies, depend on the mesh. The four-phonon rates are sampled at random, so the lifetime and share of a mode that is scattered mostly that way can be far off.", "It would be 30% higher without four-phonon scattering, the same with one isotope of each element, and the same by relaxation times. Tunnelling between modes gives 56% of it, or 0.44 W/(m K), which is left out of the shares of the heat above. Our own correction for the longest sound waves, which phono3py's mesh samples poorly, gives 2% of the conductivity. In grains of 100 nm, whose walls scatter every phonon, it is 0.78 W/(m K), or 99% as much. Of the heat in those grains, tunnelling aside, half is carried below 82 cm⁻¹ and nine tenths below 341, and the lowest three branches carry 45%. With the bulk crystal's tunnelling, the conductivity within such a grain is 0.95 W/(m K) along a, 0.95 along b and 0.45 along c. Tunnelling isn't calculated again for the mean values without four-phonon scattering, with one isotope of each element and in grains, but is held at 0.44 W/(m K).", "By the fitted force constants, the lowest optical mode at Γ is 60 cm⁻¹, moving the atoms mostly perpendicular to c, with 57% of its kinetic energy on F, 32% on N and 11% on Ba; and the lowest mode of the waves that double the cell, at q = (0, 0, 3/2), is 25 cm⁻¹, moving the atoms mostly perpendicular to c, with 100% of its kinetic energy on Ba. Under 40 cm⁻¹ the fit can be off by tens of cm⁻¹, and can hide a weak instability.", "At 600 K its phonons are strongly damped. Heat then also shifts their frequencies, which is left out, and can change the value by a third or more.", "A separate calculation of its harmonic spectrum, by frozen waves, found no imaginary mode at its own wavevectors.", "The remaining notes are on the crystal's structure and ground state.", "Learned potentials relaxed some other structures of this formula and put them higher, and DFT didn't calculate them, so one may still be lower."]}, "run_times": {"this_property": ["Drawing of randomly displaced supercells: 1 s on 4 vCPUs (AMD EPYC).", "r²SCAN single point, 16 runs: from 6 s (32 atoms, 12 k-points) to 22 s (32 atoms, 24 k-points) on 16 vCPUs, summing to 3.2 min.", "r²SCAN single point, 96 runs: from 6 s (16 atoms, 2×2×2 k-mesh) to 25 s (24 atoms, 18 k-points) on 4 vCPUs (AMD EPYC), summing to 26 min.", "r²SCAN DFPT permittivity and Born charges with their ground state (4 atoms, 256 k-points, further k-points of its own for the field's response): 17 s on 4 vCPUs (AMD EPYC).", "phono3py and FourPhonon, phonon Boltzmann transport with three-phonon scattering and randomly sampled four-phonon processes, after a fit of force constants to given forces (4 atoms, 3,249 three-phonon q-points): 2.4 min on 16 vCPUs (AMD EPYC).", "Together these used 3.2 vCPU-hours."]}}